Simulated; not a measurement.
{"formula": "Pt2ZrO6", "space_group": "P-31m", "property": "infrared spectrum", "method": {"name": "r²SCAN, from the harmonic vibrations at Γ and the Born charges", "program": "dft", "known_error": "In our tests of r²SCAN on 200 measured infrared and Raman lines of 41 crystals, half of the frequencies were within 1.6% and nine in ten within 7%, soft ones worst, but no intensity was compared with a measurement."}, "notes": ["By symmetry, the optical modes are 2A1g + 4Eg, seen in Raman spectra alone; 3A2u + 4Eu, seen in infrared spectra alone; and A1u + 2A2g, seen in neither.", "Only a few kinds of bond are examined in naming a mode's motion, so it may also stretch others.", "The lines are at their harmonic, transverse frequencies. Stability away from Γ wasn't calculated. Intensities are areas, averaged over directions and for a mole of the formula as it's written. A relative one has the largest as 100, and is null where symmetry forbids the line. Brackets give the direction of the field that is absorbed. Only the main shares of the kinetic energy are given.", "The values leave out spin–orbit coupling.", "The remaining notes are on the crystal's structure and ground state.", "In our tests on compounds of Rh, Ir, Pd, Pt or Au with oxygen or a halogen, the gap in r²SCAN was typically 30 to 50% narrower than HSE06's, which may itself be too wide.", "With spin–orbit coupling a gap in r²SCAN is usually too narrow, so it needn't be nearer the real one than the gap without."], "values": {"infrared_active_lines": 7, "strongest_line_cm-1": 522, "its_intensity_km_per_mol": 5014, "total_intensity_km_per_mol": 9496, "highest_polar_longitudinal_frequency_cm-1": 697, "lines": [{"frequency_cm-1": 157, "symmetry": "A2g", "relative_intensity": null, "raman_active": false, "kinetic_energy": "Pt 91%"}, {"frequency_cm-1": 196, "symmetry": "A2u (∥ c)", "relative_intensity": 10, "raman_active": false, "kinetic_energy": "Zr 80%"}, {"frequency_cm-1": 205, "symmetry": "Eu (⊥ c)", "relative_intensity": 18, "raman_active": false, "kinetic_energy": "Zr 83%"}, {"frequency_cm-1": 255, "symmetry": "Eg", "relative_intensity": null, "raman_active": true, "kinetic_energy": "Pt 93%"}, {"frequency_cm-1": 266, "symmetry": "A2u (∥ c)", "relative_intensity": 7, "raman_active": false, "kinetic_energy": "O 88%"}, {"frequency_cm-1": 316, "symmetry": "Eu (⊥ c)", "relative_intensity": 0, "raman_active": false, "kinetic_energy": "O 97%"}, {"frequency_cm-1": 332, "symmetry": "Eg", "relative_intensity": null, "raman_active": true, "kinetic_energy": "O 98%"}, {"frequency_cm-1": 414, "symmetry": "A1g", "relative_intensity": null, "raman_active": true, "kinetic_energy": "O 100%"}, {"frequency_cm-1": 502, "symmetry": "A2g", "relative_intensity": null, "raman_active": false, "kinetic_energy": "O 91%", "motion": "stretches Pt–O"}, {"frequency_cm-1": 522, "symmetry": "Eu (⊥ c)", "relative_intensity": 100, "raman_active": false, "kinetic_energy": "O 84%, Pt 16%", "motion": "stretches Pt–O"}, {"frequency_cm-1": 526, "symmetry": "A2u (∥ c)", "relative_intensity": 44, "raman_active": false, "kinetic_energy": "O 84%, Pt 16%", "motion": "stretches Pt–O and Zr–O"}, {"frequency_cm-1": 553, "symmetry": "Eg", "relative_intensity": null, "raman_active": true, "kinetic_energy": "O 96%", "motion": "stretches Pt–O"}, {"frequency_cm-1": 582, "symmetry": "A1u", "relative_intensity": null, "raman_active": false, "kinetic_energy": "O 100%", "motion": "stretches Pt–O"}, {"frequency_cm-1": 610, "symmetry": "Eg", "relative_intensity": null, "raman_active": true, "kinetic_energy": "O 100%", "motion": "stretches Pt–O"}, {"frequency_cm-1": 636, "symmetry": "Eu (⊥ c)", "relative_intensity": 10, "raman_active": false, "kinetic_energy": "O 98%", "motion": "stretches Pt–O and Zr–O"}, {"frequency_cm-1": 744, "symmetry": "A1g", "relative_intensity": null, "raman_active": true, "kinetic_energy": "O 100%", "motion": "stretches Zr–O and Pt–O"}]}, "structure": {"cell": {"a": 5.198, "c": 4.426}, "sites": [["Pt", "2c", "1/3", "2/3", 0], ["Zr", "1b", 0, 0, 0.5], ["O", "6k", 0.3406, 0, 0.2365]], "relaxed_in": "r²SCAN", "starting_structure": "a calculated one from the Alexandria database"}, "ground_state": {"method": "r²SCAN", "program": "dft", "energy_above_hull_meV_per_atom": 68, "magnetic_order": "none"}, "notes_on_the_results": {"notes": ["The Born charges, as means over directions and each element's atoms, are 3.37 for Pt, 6.92 for Zr and −2.28 for O. A line's dipole needn't follow from the mean Born charges, since their principal values run from 2.09 to 4.00 for Pt and from −3.77 to −0.57 for O."]}, "run_times": {"this_property": ["r²SCAN DFPT Γ-point phonons, permittivity and Born charges with their ground state (9 atoms, 150 k-points, further k-points of its own for the field's response): 37 s on 16 vCPUs (Intel Xeon)."]}}